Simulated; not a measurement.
{"fragment": "CH3NC(CH3)NCH", "formula": "C4H7N2", "face": "Ru(0001)", "about": "Part of a network of reactions for the thermal atomic layer deposition of Ru on itself. The slab was cut from the crystal at rev-vdW-DF2's lattice (a = 2.711, c = 4.276 Å), and is 6.4 Å thick, with its lowest 50% of atoms held. In rev-vdW-DF2's tests of this slab with Cl, CO and an adatom, a finer k-mesh than the energies' moved an energy of adsorption by up to 0.01 eV (0.5%), a wider cell (where the site was the same) by 0.01 eV (0.6%), and more held layers by 0.07 eV (3.3%), where the percentages are of those energies' mean size.", "method": "Plane-wave PAW DFT. rev-vdW-DF2 made the structures and vibrations, from starts that learned potentials proposed, and r²SCAN+rVV10, optB88-vdW and RPBE are single points on those structures. optB88-vdW is close kin to rev-vdW-DF2, so their agreement shows little, and RPBE has no dispersion, so it binds large fragments too weakly. A star marks what is adsorbed. Each fragment is alone in its cell on a clean face, where a film that grows is crowded and rough. Energies are electronic, with no zero-point energy unless they say so. The slab is Ru64, with its lowest 32 atoms held, in a cell of 1.02 nm² by 25 Å, with a dipole correction. Its k-mesh is 2×2 shifted for structures and 3×3 shifted for energies, which are extrapolated from a Gaussian smearing of 0.2 eV. Each energy had a search for lower electronic states. rev-vdW-DF2's also tested for a magnet, and the other methods have spin only where it found one. Free molecules and solids were relaxed in rev-vdW-DF2 too, in cells and meshes of their own, and each method has one cutoff for them and the slab. Atoms count as bonded within 1.22 times the sum of their covalent radii plus 0.1 Å, and hollows of different stacking aren't told apart. Wavenumbers are with the slab held still, so by the reduced mass the stretch of a bond to one of its atoms is too low, by up to about half where that atom is much the lighter.", "search": "The learned potential PET-MAD relaxed 64 starts, which were made by docking it at random sites. It then tried 32 changes to the lowest. Another learned potential relaxed 96 more starts. DFT relaxed 3 of the proposed structures.", "known_errors": ["Against 9 binding energies of H, O and small molecules on Ru, Rh and Ir, derived from measurements, the mean absolute error was 0.33 eV (29% of the mean size) in rev-vdW-DF2, 0.49 (43%) in r²SCAN+rVV10, 0.33 (29%) in optB88-vdW and 0.29 (25%) in RPBE. In rev-vdW-DF2, all of them were too strong. RPBE's error is mostly that of NH₃ and two alkanes, which it binds too weakly or not at all. In rev-vdW-DF2, 7 differences between them of over 0.2 eV (0.61 on average) were 25% off, and 100% had the right sign. So rev-vdW-DF2 missed our pass mark (0.2 eV and 25%, with differences under 50% off and 85% right in sign). Trends between faces are barely tested. No measured case had a halogen, a precursor or a large ligand, or was on Mo or a compound.", "A random 75 early fragments were searched again, about three times as hard and from another seed. In rev-vdW-DF2 that found a state over 0.1 eV lower (3% of a mean formation energy) in 6 of them, by at most 0.8 eV. The larger ones among them had had about 50 to 65 starts on PET-MAD, where later ones have 112."], "first_starts_that_became_something_else_on_PET-MAD": {"cyclo[C(CH3)N(CH3)CHN]*": 1}, "formation_energy_eV": {"reaction": "4 CH4(g) + 2 NH3(g) → CH3NC(CH3)NCH* + 7.5 H2(g)", "rev-vdW-DF2": 3.18, "r²SCAN+rVV10": 3.67, "optB88-vdW": 3.18, "RPBE": 5.4, "range": "2.22 eV, 58% of their mean size (0.49 eV without RPBE)", "signs": "agree"}, "in_rev-vdW-DF2": {"bonded": "C to 2 Ru; N to 2 Ru; N to 1 Ru", "bonds_to_the_slab_Å": {"C1–Ru(s)": [2.03, 2.22], "N3–Ru(s)": [2.13, 2.15], "N9–Ru(s)": [2.12]}, "own_bonds_Å": {"C1–N3": 1.38, "N3–C4": 1.39, "C4–C5": 1.49, "C4–N9": 1.3, "N9–C10": 1.46}, "bader_charge_e": -0.56, "bader_charges_e": {"C1": 0.12, "N3": -1.14, "C4": 0.98, "C5": 0.02, "N9": -1.1, "C10": 0.32}, "work_function_eV": {"clean": 5.3, "with_it": 3.85}, "d_band_centre_of_the_bonded_atoms_when_clean_eV": -1.46, "largest_move_of_a_slab_atom_Å": 0.09, "wavenumbers_cm-1": "47 52 86 108 138 205 232 263 285 351 368 512 530 564 638 725 811 949 1000 1047 1071 1113 1172 1192 1287 1350 1378 1406 1420 1435 1438 1543 2913 2934 2979 2981 2993 3006 3060", "poses_and_their_eV_above_it_on_the_structures_mesh": [["C to 2 Ru; N to 2 Ru; N to 1 Ru", 0.0], ["C to 2 Ru; N to 2 Ru (×2); C to 1 Ru", 0.28], ["C to 3 Ru; H to 1 Ru; N to 1 Ru (×2)", 0.55]], "structure_Å": "C1 0.00 0.00 1.69; H2 -0.60 -0.29 2.56; N3 0.61 1.24 1.70; C4 0.52 2.25 2.65; C5 0.33 1.85 4.08; H6 0.62 2.64 4.77; H7 0.91 0.94 4.30; H8 -0.73 1.61 4.25; N9 0.60 3.46 2.18; C10 0.57 4.60 3.11; H11 -0.42 4.69 3.58; H12 1.34 4.50 3.89; H13 0.77 5.52 2.54; Ru(s) 0.59 -1.07 0.06; Ru(s) -0.79 1.30 0.07; Ru(s) 1.93 1.30 0.02; Ru(s) 0.59 3.68 0.08"}, "run_times": ["a search for a fragment's poses with the learned potential PET-MAD (77 atoms): 236 s on 16 vCPUs (AMD EPYC).", "relaxations with a learned potential, and not DFT (77 atoms): 14 s on one shared H100.", "rev-vdW-DF2 relaxation of a slab, 4 runs (64 to 77 atoms): 29 to 190 s each on 16 vCPUs (AMD EPYC).", "rev-vdW-DF2 single point on a slab, with a search for lower electronic states, 3 runs (64 to 77 atoms): 18 to 319 s each on 16 vCPUs (AMD EPYC).", "r²SCAN+rVV10 single point on a slab, with a search for lower electronic states, 2 runs (64 to 77 atoms): 115 to 154 s each on 16 vCPUs (AMD EPYC).", "optB88-vdW single point on a slab, with a search for lower electronic states, 2 runs (64 to 77 atoms): 35 to 46 s each on 16 vCPUs (AMD EPYC).", "RPBE single point on a slab, with a search for lower electronic states, 2 runs (64 to 77 atoms): 31 to 37 s each on 16 vCPUs (AMD EPYC).", "rev-vdW-DF2 force constants of an adsorbate by finite differences in the DFT code, 3 runs (77 atoms): 299 to 403 s each on 16 vCPUs (AMD EPYC)."]}